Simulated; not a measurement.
{"formula": "AgMnIO6", "space_group": "P312", "property": "effective masses", "method": {"name": "r²SCAN without spin–orbit coupling or phonons, as the bare bands' conductivity masses, averaged over each edge's carriers at 300 K", "program": "The DFT code and BoltzTraP2 26.3.1", "known_error": "We have no test on magnets, whose masses depend strongly on the functional."}, "notes": ["A carrier's mass is the harmonic mean over directions.", "The distance to the next band is the least at one k-point, among the states within 0.1 eV of the edge.", "The masses are averaged over magnetic domains.", "Spin–orbit coupling on its heavy atoms can change the masses markedly.", "The moments are held in their order, which a real crystal may have lost at 300 K. Another order, even of nearly the same energy, can halve or double a heavy mass.", "The remaining notes are on the crystal's structure and ground state.", "r²SCAN can choose the wrong magnetic order, or give one to a crystal that really has none."], "caution": "Some of these results are doubtful; see the notes after them.", "values": {"electron_mass_mₑ": 0.9, "electron_masses_by_direction_mₑ": {"in the ab plane": 0.74, "along c": 1.5}, "electron_density_of_states_mass_mₑ": 0.88, "effective_density_of_conduction_states_at_300_K_per_cm3": 2.1e+19, "distance_to_the_next_conduction_band_of_its_spin_eV": 0.59, "hole_mass_mₑ": 1.5, "hole_masses_by_direction_mₑ": {"in the ab plane": 2.0, "along c": 0.97}, "hole_density_of_states_mass_mₑ": 2.4, "effective_density_of_valence_states_at_300_K_per_cm3": 9.4e+19, "distance_to_the_next_valence_band_of_its_spin_eV": 0.16}, "structure": {"cell": {"a": 5.036, "c": 5.172}, "sites": [["Ag", "1a", 0, 0, 0], ["Mn", "1d", "1/3", "2/3", 0.5], ["I", "1f", "2/3", "1/3", 0.5], ["O", "6l", 0.3751, 0.0012, 0.7036]], "relaxed_in": "r²SCAN", "starting_structure": "a calculated one, made by putting other elements into a structure from the Materials Project or the Crystallography Open Database and relaxing it with the learned potential PET-OMat"}, "ground_state": {"method": "r²SCAN", "program": "dft", "energy_above_hull_meV_per_atom": 8, "magnetic_order": "antiferromagnetic", "kind_of_order_is_decided_in_this_method": false}, "notes_on_the_results": {"notes": ["The gap of these bands, 0.82 eV, is well under HSE06's, 1.94, but HSE06 can overstate the gaps of such compounds, so either may be the nearer.", "The magnetic cell is twice as large as the crystal's primitive cell. That folds the bands, so the next band can be the same one, brought from another wavevector.", "The remaining notes are on the crystal's structure and ground state.", "The magnetic order is undecided, since the lowest states are too close to rank with confidence.", "The gap depends on the order: in r²SCAN and on the same k-points, another state, with a net moment of 3.0 μB per formula unit, has a gap that is 0.39 eV narrower.", "Without a U, the gap in r²SCAN of a compound with moments on an open d shell can be several times too narrow."]}, "run_times": {"this_property": ["r²SCAN single point with band energies, 6 runs (18 atoms, 224 k-points, spin-polarised): from 21 s (bands at 73 k-points) to 71 s (bands at 320 k-points) on 16 vCPUs, summing to 4.3 min.", "BoltzTraP2, band interpolation and Boltzmann transport (18 atoms, 10 bands, 568 irreducible k-points): 8 s on 4 vCPUs (AMD EPYC).", "Together these used 70 vCPU-minutes."]}}